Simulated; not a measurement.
{"formula": "RbInHfF6", "space_group": "P-31c", "property": "refractive index and optical absorption", "method": {"name": "r²SCAN by independent particles, moved to HSE06's gap, without excitons, local fields, phonons or spin–orbit coupling", "program": "dft", "known_error": "In our tests on 54 crystals with direct gaps over 1.2 eV, it missed the refractive index measured below the gap by 3% on average, while Abbe numbers were about a quarter too high, and absorption near the edge was often only half the measured."}, "notes": ["The onsets share the error of HSE06's gap. In our tests on 31 oxides and halides of Zn, Cd, Ga, In, Ge, Sn or Sb, HSE06's gap was nearly always narrower than the measured one, by 0.55 eV on average.", "The remaining notes are on the crystal's structure and ground state.", "The gap of a halide in r²SCAN is typically 25 to 35% too narrow, by our tests."], "structure": {"cell": {"a": 6.835, "c": 8.112}, "sites": [["Rb", "2c", "1/3", "2/3", 0.25], ["In", "2b", 0, 0, 0], ["Hf", "2d", "2/3", "1/3", 0.25], ["F", "12i", 0.098, 0.4173, 0.6112]], "relaxed_in": "r²SCAN", "starting_structure": "a calculated one from the Alexandria database"}, "values": {"refractive_index_at_long_wavelengths": 1.66, "electronic_permittivity": 2.77, "refractive_index_at_589_nm": 1.72, "refractive_index_at_589_nm_by_polarisation": {"across c": 1.64, "along c": 1.88}, "birefringence_at_long_wavelengths": 0.146, "birefringence_at_589_nm": 0.243, "abbe_number": 12, "onset_of_direct_absorption_at_1_per_μm_eV": 3.27, "onset_above_band_gap_eV": 0.0, "onset_of_direct_absorption_at_10_per_μm_eV": 3.45, "direct_absorption_at_589_nm_per_μm": 0, "efficiency_of_an_ideal_solar_cell_0.5_μm_thick_by_direct_absorption_percent": 2.4}, "ground_state": {"method": "r²SCAN", "program": "dft", "energy_above_hull_meV_per_atom": 71, "magnetic_order": "none"}, "notes_on_the_results": {"notes": ["Every transition is moved up by 0.63 eV, which makes the least direct gap 3.27 eV, as in HSE06. That is also its band gap.", "The transition across r²SCAN's least direct gap, at Γ, is allowed: its Kane energy 2|p|²/m is 2.41 eV, as a mean over polarisations (0.00 across c and 7.2 along c).", "Some polarisation reaches 1 per μm at 3.27 eV, and at 6.11 eV all of them do, a spread of 2.84 eV. By axis, it is first reached at 6.11 eV across c and 3.27 eV along c.", "Up to 10 eV, the mean ε₂, smoothed by 0.1 eV, has peaks of 2.7 at 3.7 eV, 4.8 at 7.0 eV and 4.3 at 9.9 eV."]}, "run_times": {"this_property": ["HSE06 single point (18 atoms, 48 k-points): 11 s on 16 vCPUs (AMD EPYC).", "r²SCAN single point with independent-particle optics (18 atoms, 4×4×4 k-mesh, 165 bands, k·p interpolation between the k-points): 1.8 min on 4 vCPUs (Intel Xeon).", "r²SCAN single point with independent-particle optics (18 atoms, 4×4×4 k-mesh, 1 k-point for the optics, 42 empty bands): 26 s on 4 vCPUs (Intel Xeon).", "Together these used 12 vCPU-minutes."]}}